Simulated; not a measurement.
{"series": "recombinative desorption, as the reaction changes (crystal: Ge; face: (001)-2×1; cover of the other sites: H; site: neighbouring atoms of two dimers in one row; a guest atom: with one B atom as the first atom's partner in its dimer)", "what_changes": "the reaction", "about": "These values are gathered from the members' own records, and the series may have further members that aren't given here. A pair of members is compared in the methods that have both. The methods disagree on it if two put it in opposite orders, each by more than any stated margin, and it's otherwise too close to tell if one is within that margin. Signs are counted likewise. A percentage is null where the mean size is within the margin. Agreement between methods doesn't show that they're right.", "quantities": [{"quantity": "the largest rise on the whole way from the reactants to the products, any desorption included, in eV", "methods_and_checks": ["Plane-wave PAW DFT on slabs in the DFT code, with no zero-point terms. A learned potential proposed the structures, r²SCAN+rVV10 converged them, and any other method is a single point on those. This sort of step missed our check against measurements. Against 6 measured barriers to the desorption of H₂ from Si, Ge and diamond, and of HCl and HBr from Ge, with zero-point terms added and the lowest of our mechanisms for each, r²SCAN+rVV10 was off by 0.33 eV on average (15% of their mean size), and too high in 4. On the same structures the error was 0.34 eV (15%) in HSE06-D3(BJ), 0.43 eV (19%) in rev-vdW-DF2, 0.49 eV (21%) in RPBE. Of 8 differences over 0.3 eV between those cases, r²SCAN+rVV10 had the right sign in 8, and was off by 0.63 eV (39%) on average. Most of the references rest on desorption peaks with an assumed prefactor, and are uncertain by about 15%. The largest misses, on diamond, are each for one mechanism. RPBE has no dispersion term, so can put a state that dispersion binds, as it does a large adsorbed molecule, far too high. The methods' agreement is therefore also counted without it. A value “on a cluster” is a hybrid's on the slab, corrected to the named method on a cluster that is cut from it, and so isn't independent of that hybrid's."], "members": [{"member": "Cl* + H* → HCl(g), at neighbouring atoms of two dimers in one row (Ge–Cl and Ge–H)", "note": "No saddle was found.", "r²SCAN+rVV10": 2.22, "HSE06-D3(BJ)": 2.27, "rev-vdW-DF2": 1.77, "RPBE": 1.51, "ωB97M-V on a cluster": 2.44}, {"member": "H* + H* → H₂(g), at neighbouring atoms of two dimers in one row (Ge–H and Ge–H)", "r²SCAN+rVV10": 1.6, "HSE06-D3(BJ)": 1.71, "rev-vdW-DF2": 1.3, "RPBE": 1.36, "ωB97M-V on a cluster": 2.2}], "agreement": {"margin": 0.03, "all methods but RPBE and ωB97M-V on a cluster": {"on_each_member's_sign": {"agree": 2, "disagree": 0}, "on_each_pair's_order": {"agree": 1, "disagree": 0}}, "all methods": {"on_each_member's_sign": {"agree": 2, "disagree": 0}, "on_each_pair's_order": {"agree": 1, "disagree": 0}}, "HSE06-D3(BJ) against r²SCAN+rVV10": {"on_each_member's_sign": {"agree": 2, "disagree": 0}, "on_each_pair's_order": {"agree": 1, "disagree": 0}, "mean_difference": 0.08, "mean_absolute_difference_as_percent_of_the_mean_size": 4.2, "mean_absolute_difference_in_changes_between_members_as_percent_of_their_mean_size": 9.7}, "rev-vdW-DF2 against r²SCAN+rVV10": {"on_each_member's_sign": {"agree": 2, "disagree": 0}, "on_each_pair's_order": {"agree": 1, "disagree": 0}, "mean_difference": -0.375, "mean_absolute_difference_as_percent_of_the_mean_size": 19.6, "mean_absolute_difference_in_changes_between_members_as_percent_of_their_mean_size": 24.2}, "RPBE against r²SCAN+rVV10": {"on_each_member's_sign": {"agree": 2, "disagree": 0}, "on_each_pair's_order": {"agree": 1, "disagree": 0}, "mean_difference": -0.475, "mean_absolute_difference_as_percent_of_the_mean_size": 24.9, "mean_absolute_difference_in_changes_between_members_as_percent_of_their_mean_size": 75.8}, "ωB97M-V on a cluster against r²SCAN+rVV10": {"on_each_member's_sign": {"agree": 2, "disagree": 0}, "on_each_pair's_order": {"agree": 1, "disagree": 0}, "mean_difference": 0.41, "mean_absolute_difference_as_percent_of_the_mean_size": 21.5, "mean_absolute_difference_in_changes_between_members_as_percent_of_their_mean_size": 61.3}}}, {"quantity": "the reaction energy, in eV", "methods_and_checks": ["Plane-wave PAW DFT on slabs in the DFT code, with no zero-point terms. A learned potential proposed the structures, r²SCAN+rVV10 converged them, and any other method is a single point on those. This sort of step missed our check against measurements. Against 6 measured barriers to the desorption of H₂ from Si, Ge and diamond, and of HCl and HBr from Ge, with zero-point terms added and the lowest of our mechanisms for each, r²SCAN+rVV10 was off by 0.33 eV on average (15% of their mean size), and too high in 4. On the same structures the error was 0.34 eV (15%) in HSE06-D3(BJ), 0.43 eV (19%) in rev-vdW-DF2, 0.49 eV (21%) in RPBE. Of 8 differences over 0.3 eV between those cases, r²SCAN+rVV10 had the right sign in 8, and was off by 0.63 eV (39%) on average. Most of the references rest on desorption peaks with an assumed prefactor, and are uncertain by about 15%. The largest misses, on diamond, are each for one mechanism. RPBE has no dispersion term, so can put a state that dispersion binds, as it does a large adsorbed molecule, far too high. The methods' agreement is therefore also counted without it. A value “on a cluster” is a hybrid's on the slab, corrected to the named method on a cluster that is cut from it, and so isn't independent of that hybrid's."], "members": [{"member": "Cl* + H* → HCl(g), at neighbouring atoms of two dimers in one row (Ge–Cl and Ge–H)", "r²SCAN+rVV10": 2.22, "HSE06-D3(BJ)": 2.27, "rev-vdW-DF2": 1.77, "RPBE": 1.51, "ωB97M-V on a cluster": 2.44}, {"member": "H* + H* → H₂(g), at neighbouring atoms of two dimers in one row (Ge–H and Ge–H)", "r²SCAN+rVV10": 1.51, "HSE06-D3(BJ)": 1.59, "rev-vdW-DF2": 1.04, "RPBE": 0.93, "ωB97M-V on a cluster": 1.79}], "agreement": {"margin": 0.03, "all methods but RPBE and ωB97M-V on a cluster": {"on_each_member's_sign": {"agree": 2, "disagree": 0}, "on_each_pair's_order": {"agree": 1, "disagree": 0}}, "all methods": {"on_each_member's_sign": {"agree": 2, "disagree": 0}, "on_each_pair's_order": {"agree": 1, "disagree": 0}}, "HSE06-D3(BJ) against r²SCAN+rVV10": {"on_each_member's_sign": {"agree": 2, "disagree": 0}, "on_each_pair's_order": {"agree": 1, "disagree": 0}, "mean_difference": 0.065, "mean_absolute_difference_as_percent_of_the_mean_size": 3.5, "mean_absolute_difference_in_changes_between_members_as_percent_of_their_mean_size": 4.2}, "rev-vdW-DF2 against r²SCAN+rVV10": {"on_each_member's_sign": {"agree": 2, "disagree": 0}, "on_each_pair's_order": {"agree": 1, "disagree": 0}, "mean_difference": -0.46, "mean_absolute_difference_as_percent_of_the_mean_size": 24.7, "mean_absolute_difference_in_changes_between_members_as_percent_of_their_mean_size": 2.8}, "RPBE against r²SCAN+rVV10": {"on_each_member's_sign": {"agree": 2, "disagree": 0}, "on_each_pair's_order": {"agree": 1, "disagree": 0}, "mean_difference": -0.645, "mean_absolute_difference_as_percent_of_the_mean_size": 34.6, "mean_absolute_difference_in_changes_between_members_as_percent_of_their_mean_size": 18.3}, "ωB97M-V on a cluster against r²SCAN+rVV10": {"on_each_member's_sign": {"agree": 2, "disagree": 0}, "on_each_pair's_order": {"agree": 1, "disagree": 0}, "mean_difference": 0.25, "mean_absolute_difference_as_percent_of_the_mean_size": 13.4, "mean_absolute_difference_in_changes_between_members_as_percent_of_their_mean_size": 8.5}}}]}